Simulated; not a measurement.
{"formula": "Ba2Fe4CP3", "space_group": "Amm2", "property": "magnetic ground state among collinear orders", "method": {"name": "r²SCAN", "program": "dft", "known_error": "On metals of V to Ni other than oxides and halides in our tests, it told rightly whether a magnet has a net moment or is an antiferromagnet in 82 of 96, made strong magnets' net moments 14% too large on average, and gave moments to 13 of 22 that have no magnetic order. Its competing phases and elements may have used any of our builds. Put on one zero, their energies agreed within 0.13 meV per atom in nine of ten, but about one magnetic run in fifty ended in another state."}, "notes": ["The moments are spins alone, and a site's is that within a sphere whose radius is about 0.4 of its atom's shortest bond.", "r²SCAN puts the magnetic metals Cr, Fe and Co too low in energy beside many of their compounds, so one that has been made can seem unstable, most of all where that element is among its competing phases.", "Plain r²SCAN's moments in the antiferromagnetic metals that we tested were about right where the measured ones are large, but 1 to 2 μB too high where those are about 2 μB or less. Plain r²SCAN also gives moments, small or large, to many metals that have no magnetic order."], "caution": "Some of these results are doubtful; see the notes after them.", "values": {"magnetic_order": "antiferromagnetic", "kind_of_order_is_decided_in_this_method": true, "net_moment_μB_per_formula_unit": 0.0, "site_moments_μB": {"Fe": [2.11, -2.11]}, "list_of_orders": [{"order": "the ground state's order (spins opposed in all of the Fe–Fe pairs at 2.53 Å, all at 2.60 Å, none at 2.77 Å, all at 2.79 Å and all at 6.24 Å)", "energy_meV_per_magnetic_atom": -235}, {"order": "spins opposed in all of the Fe–Fe pairs at 2.53 Å, all at 2.60 Å, none at 2.77 Å, all at 2.79 Å and none at 6.24 Å", "energy_meV_per_magnetic_atom": -231}, {"order": "spins opposed in all of the Fe–Fe pairs at 2.53 Å, all at 2.60 Å, all at 2.77 Å, none at 2.79 Å and half at 6.24 Å", "energy_meV_per_magnetic_atom": -205}, {"order": "spins opposed in none of the Fe–Fe pairs at 2.53 Å, all at 2.60 Å, none at 2.77 Å, all at 2.79 Å and all at 6.24 Å", "energy_meV_per_magnetic_atom": -174}, {"order": "parallel spins", "energy_meV_per_magnetic_atom": 0}]}, "structure": {"cell": {"a": 5.304, "b": 5.394, "c": 12.479}, "sites": [["Ba", "2a", 0, 0, 0], ["Ba", "2b", 0.5, 0, 0.5024], ["Fe", "8f", 0.2388, 0.2412, 0.7419], ["C", "2a", 0, 0, 0.683], ["P", "2a", 0, 0, 0.3474], ["P", "2b", 0.5, 0, 0.1492], ["P", "2b", 0.5, 0, 0.8397]], "relaxed_in": "r²SCAN", "starting_structure": "a calculated one, made by putting other elements into a structure from the Materials Project or the Crystallography Open Database and relaxing it with the learned potential PET-OMat"}, "ground_state": {"method": "r²SCAN", "program": "dft", "energy_above_hull_meV_per_atom": 104}, "notes_on_the_results": {"notes": ["By their coarse meshes of k-points, the list's energies can be several meV off.", "Spins are opposed in all of the Fe–Fe pairs at 2.53 Å and in all at 2.60 Å.", "This is the lowest state found from 38 collinear starts. The list's distances and energies, per Fe, are from rougher runs with fewer k-points, on one structure close to the final one. With the two compared states relaxed and with the full k-points, this state lies 128 meV per Fe below parallel spins. The list leaves out further states, from −171 up."]}}